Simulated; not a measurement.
{"step": "Co(Me-amd)2* + H* → Co(Me-amd)* + HMe-amd*", "abbreviations": {"HMe-amd": "N,N'-dimethylacetamidine, C4H10N2", "Me-amd": "N,N'-dimethylacetamidinate, C4H9N2"}, "face": "CoAl(110)", "about": "Part of a network of reactions for the thermal atomic layer deposition of CoAl on itself. The slab was cut from the crystal at rev-vdW-DF2's lattice (a = 2.839 Å), and is 6.2 Å thick, with its lowest 50% of atoms held and Al and Co outermost. It's the face that NiAl and RhAl have lowest in rev-vdW-DF2, and its surface energy is 5% above that of CoAl's own lowest, (210), at the middle of the film's range of chemical potentials. In rev-vdW-DF2's tests of this slab with Cl, CO and an adatom, a finer k-mesh than the energies' moved an energy of adsorption by up to 0.02 eV (0.8%), a wider cell (where the site was the same) by 0.006 eV (0.3%), and more held layers by 0.04 eV (1.9%), where the percentages are of those energies' mean size. The clean slab has no moment in rev-vdW-DF2, but r²SCAN+rVV10 has a magnetic state that is 41 meV an atom lower, which isn't used.", "method": "Plane-wave PAW DFT in our DFT code. rev-vdW-DF2 made the structures and vibrations, from starts that learned potentials proposed, and r²SCAN+rVV10, optB88-vdW and RPBE are single points on those structures. optB88-vdW is close kin to rev-vdW-DF2, so their agreement shows little, and RPBE has no dispersion, so it binds large fragments too weakly. A star marks what is adsorbed. Each fragment is alone in its cell on a clean face, where a film that grows is crowded and rough. Energies are electronic, with no zero-point energy unless they say so. The slab is Al56Co56, with its lowest 56 atoms held, in a cell of 1.60 nm² by 25 Å, with a dipole correction. Its k-mesh is 2×2 shifted for structures and 2×2 shifted for energies, which are extrapolated from a Gaussian smearing of 0.2 eV. Each energy had a search for lower electronic states. rev-vdW-DF2's also tested for a magnet, and the other methods have spin only where it found one. Wavenumbers are with the slab held still, so by the reduced mass the stretch of a bond to one of its atoms is too low, by up to about half where that atom is much the lighter. Reactants and products are each at their lowest found, and apart, from runs that aren't among those timed here. For a metal complex that any cycle doses, a whole silane, H2, O2, O3 and N2O, that is only among the forms in which it lands from the gas. Atoms count as bonded within 1.22 times the sum of their covalent radii plus 0.1 Å, and hollows of different stacking aren't told apart.", "search": "The learned potential PET-MAD began 64 scans, and refined the lowest. Another learned potential climbed from 32 copies of the lowest tops. DFT tried 2 of the lowest paths, and a lower one may exist. Moves between sites and conformers are taken to be faster than the step. One calculator jumped between all these structures, which is the likely cause of any warning on its trajectory's energy.", "known_errors": ["Against 15 barriers of small molecules on Ru, Rh, Ir and NiAl, derived from measurements (three are those of functionals that match molecular beams, one of them RPBE), the mean absolute error was 0.41 eV (46% of the mean size) in rev-vdW-DF2, 0.50 (55%) in r²SCAN+rVV10, 0.35 (39%) in optB88-vdW and 0.16 (18%) in RPBE. On average rev-vdW-DF2 put the 7 from the gas 0.56 eV (77%) too low, the 5 splittings on the surface 0.29 eV (31%) too low and the 3 recombinations 0.28 eV (22%) too high. In rev-vdW-DF2, 29 differences between them of over 0.2 eV (0.87 on average) were 58% off, and 86% had the right sign. So rev-vdW-DF2 missed our pass mark (0.2 eV and 25%, with differences under 50% off and 85% right in sign). RPBE met it. Trends between faces are barely tested. No measured case had a halogen, a precursor or a large ligand, or was on Mo or a silicide.", "In all 26 whole reactions that were checked against tabulated enthalpies (of metal halides, carbonyls and RuO₄), all four methods put the way from the gaseous precursor to the film too far uphill, by a mean 1.6 to 1.9 eV a molecule (47% to 57% of the mean size). Their spread doesn't show this error, and how it's shared among the steps is unknown.", "A random 162 steps were searched again on PET-MAD alone, about three times as hard and from another seed. In rev-vdW-DF2 its top was over 0.1 eV lower (about 14% of a typical barrier) in 24, and that much higher in 11. Only 10 of the lower ones were converged saddles that lead to the products, and those were at most 0.5 eV lower.", "As a test of the program alone, VASP made r²SCAN+rVV10 single points on the same structures for 1099 steps of smaller fragments without spin. Its barriers differed from our DFT code's by a mean 0.004 eV (0.6% of their mean size), and by at most 0.03."], "outcome": "The top is a saddle that was converged on DFT's forces, with a negative curvature along its mode. DFT relaxations from its two sides gave the structures before and after it. Those could stop at 0.05 eV/Å, so either may be a shelf and no true minimum. It's the highest point of a path of several stages, not all of which DFT followed.", "top_above_the_reactants_eV": {"rev-vdW-DF2": 2.0, "optB88-vdW": 1.92, "RPBE": 1.56}, "reaction_energy_eV": {"rev-vdW-DF2": 0.52, "optB88-vdW": 0.49, "RPBE": 0.13, "signs": "agree"}, "rates": {"about": "By transition-state theory, at kT/h over the highest in free energy of the top and the two sides, with no tunnelling, diffusion or count of equivalent paths. Where two fragments meet, a constant is per site, and is to be multiplied by both coverages. The adsorbate's atoms vibrate harmonically on a rigid slab, with imaginary modes and those under 50 cm⁻¹ raised to that, which understates the entropy of what is loosely bound.", "°C": [200, 300, 400], "forward": {"rev-vdW-DF2_zero_point_change_to_the_top_eV": 0.1, "rev-vdW-DF2_prefactor_over_the_top_at_300_°C_per_s": "2.0e+12", "log10_rate_constant_per_s": {"rev-vdW-DF2": [-10.1, -6.2, -3.4], "r²SCAN+rVV10": [-13.1, -8.6, -5.5], "optB88-vdW": [-9.3, -5.5, -2.9], "RPBE": [-5.5, -2.3, -0.2], "range": [7.6, 6.3, 5.3], "range_without_RPBE": [3.8, 3.1, 2.6]}}, "backward": {"rev-vdW-DF2_zero_point_change_to_the_top_eV": -0.02, "rev-vdW-DF2_prefactor_over_the_top_at_300_°C_per_s": "5.4e+12", "log10_rate_constant_per_s": {"rev-vdW-DF2": [-2.8, -0.1, 1.9], "r²SCAN+rVV10": [-4.3, -1.3, 0.8], "optB88-vdW": [-2.3, 0.3, 2.2], "RPBE": [-2.3, 0.4, 2.2], "range": [2.0, 1.7, 1.4], "range_without_RPBE": [2.0, 1.6, 1.4]}}}, "in_rev-vdW-DF2": {"apart": {"Co(Me-amd)2*": "Co to 1 Al; N to 1 Co (×4)", "H*": "H to 2 Co", "Co(Me-amd)*": "Co to 2 Al and 2 Co; N to 1 Al and 1 Co", "HMe-amd*": "N to 1 Al and 1 Co; C to 1 Co; N to 1 Co"}, "along_the_path": {"before": {"eV_against_the_top_on_the_structures_mesh": -0.7, "parting_Co1–N27_Å": 1.95, "forming_N21–H32_Å": 1.03, "bonded": "Co to 2 Al and 2 Co; N to 1 Al and 1 Co (×2); C to 1 Co; N to 1 Co"}, "top": {"eV_against_the_top_on_the_structures_mesh": 0.0, "parting_Co1–N27_Å": 3.47, "forming_N21–H32_Å": 1.03, "bonded": "Co to 2 Al and 1 Co; N to 1 Co (×3); C to 1 Co; N to 1 Al"}, "after": {"eV_against_the_top_on_the_structures_mesh": -0.19, "parting_Co1–N27_Å": 4.14, "forming_N21–H32_Å": 1.03, "bonded": "Co to 2 Al and 2 Co; N to 1 Co (×3); C to 1 Co; N to 1 Al"}}, "at_the_top": {"bonds_to_the_slab_Å": {"Co1–Co(s)": [2.19], "Co1–Al(s)": [2.32, 2.68], "N6–Co(s)": [2.07], "C7–Co(s)": [2.04], "N12–Al(s)": [1.96], "N21–Co(s)": [2.08], "N27–Co(s)": [1.97]}, "own_bonds_Å": {"Co1–N6": 1.96, "C2–N6": 1.46, "N6–C7": 1.39, "C7–C8": 1.51, "Co1–N12": 2.24, "C7–N12": 1.47, "N12–C13": 1.47, "C17–N21": 1.5, "N21–C22": 1.45, "C22–C23": 1.5, "C22–N27": 1.3, "N27–C28": 1.48}, "bader_charge_e": -1.29, "bader_charges_e": {"Co1": -0.08, "C2": 0.31, "N6": -1.09, "C7": 0.53, "C8": -0.0, "N12": -1.25, "C13": 0.3, "C17": 0.26, "N21": -0.96, "C22": 0.88, "C23": 0.02, "N27": -1.1, "C28": 0.28}, "work_function_eV": {"clean": 5.01, "with_it": 3.35}, "d_band_centre_of_the_bonded_atoms_when_clean_eV": -0.72, "moment_of_the_cell_μB": 3.37, "largest_move_of_a_slab_atom_Å": 0.28, "wavenumbers_cm-1": "42 62 82 93 104 124 128 163 164 176 186 191 196 209 214 224 232 238 244 263 266 274 296 312 316 340 373 374 390 468 526 533 534 585 594 724 771 875 893 958 971 990 994 1009 1025 1062 1066 1078 1080 1085 1094 1106 1120 1146 1163 1210 1293 1336 1344 1352 1369 1382 1385 1386 1405 1411 1414 1416 1424 1427 1428 1434 1435 1440 1444 1449 1554 2876 2892 2899 2902 2919 2929 2938 2956 2964 2973 2983 2986 2987 2993 3009 3015 3018 3026 3249", "structure_Å": "Co1 0.00 0.00 1.63; C2 2.57 1.32 2.84; H3 3.19 2.22 2.72; H4 3.19 0.45 2.56; H5 2.27 1.22 3.89; N6 1.38 1.34 1.99; C7 0.58 2.48 1.93; C8 0.83 3.63 2.87; H9 1.87 3.98 2.82; H10 0.18 4.48 2.62; H11 0.61 3.33 3.92; N12 -0.81 2.09 1.70; C13 -1.70 2.15 2.87; H14 -1.81 3.19 3.25; H15 -2.70 1.79 2.58; H16 -1.33 1.51 3.70; C17 -1.87 -3.83 2.87; H18 -1.72 -4.02 3.95; H19 -2.81 -4.30 2.55; H20 -1.92 -2.75 2.69; N21 -0.76 -4.42 2.05; C22 0.51 -4.01 2.63; C23 0.82 -4.57 4.00; H24 0.71 -3.81 4.80; H25 0.15 -5.41 4.23; H26 1.86 -4.93 4.04; N27 1.29 -3.20 1.98; C28 2.44 -2.70 2.76; H29 3.21 -3.48 2.85; H30 2.13 -2.38 3.77; H31 2.88 -1.86 2.22; H32 -0.84 -5.44 2.17; Al(s) -1.04 -1.86 0.00; Al(s) 1.44 -0.37 -0.15; Co(s) -1.09 0.58 -0.18; Co(s) 1.37 2.14 0.08; Al(s) -1.12 3.08 0.04; Co(s) -0.99 -4.36 -0.02; Co(s) 1.27 -2.79 0.05"}}, "notes": ["Whatever has over nine atoms other than H is in a wider cell than the rest. Each energy is taken against its own cell's clean slab."], "doubts": ["Some of these results are doubtful; see the notes after them."], "notes_on_the_results": {"doubts": ["Co(Me-amd)* has a moment, but r²SCAN+rVV10 would make the whole slab a magnet. So that method ran without spin, and its energy includes rev-vdW-DF2's change with spin, of -0.36 eV.", "On a rigid slab the saddle has no imaginary mode, so its lowest one is left out of the rates.", "The top has a moment, but r²SCAN+rVV10 would make the whole slab a magnet. So that method ran without spin, and its energy includes rev-vdW-DF2's change with spin, of -0.36 eV.", "The top had the program's warning on its electronic state: unconfirmed state."]}, "run_times": ["a search for a fragment's poses with the learned potential PET-MAD (143 atoms): 2,549 s on 16 vCPUs (AMD EPYC).", "a search for a step's saddles with the learned potential PET-MAD (144 atoms): 5,927 s on 16 vCPUs (AMD EPYC).", "rev-vdW-DF2 search for a saddle and its ends in our DFT code, with the learned potential PET-MAD choosing the steps (144 atoms): 3,944 s on 16 vCPUs (AMD EPYC).", "rev-vdW-DF2 relaxation of a slab in our DFT code (112 atoms): 90 s on 16 vCPUs (AMD EPYC).", "rev-vdW-DF2 single point on a slab in our DFT code, with a search for lower electronic states, 4 runs (112 to 144 atoms): 39 to 1,144 s each on 16 vCPUs (AMD EPYC).", "r²SCAN+rVV10 single point on a slab in our DFT code, with a search for lower electronic states, 2 runs (112 to 144 atoms): 178 to 229 s each on 16 vCPUs (AMD EPYC).", "optB88-vdW single point on a slab in our DFT code, with a search for lower electronic states, 2 runs (112 to 144 atoms): 59 to 1,787 s each on 16 vCPUs (AMD EPYC).", "RPBE single point on a slab in our DFT code, with a search for lower electronic states, 2 runs (112 to 144 atoms): 37 to 1,138 s each on 16 vCPUs (AMD EPYC).", "searches for saddles and their ends with a learned potential, and not DFT (144 atoms): 24 s on one shared H100.", "rev-vdW-DF2 force constants of an adsorbate by finite differences in our DFT code, 6 runs (144 atoms): 1,537 to 6,304 s each on 16 vCPUs (AMD EPYC, Intel Xeon)."]}